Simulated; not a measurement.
{"formula": "SnS2", "space_group": "P-3m1", "property": "Seebeck coefficient against doping and temperature", "of": {"carriers": "holes"}, "method": {"name": "Boltzmann equation at a constant relaxation time, on r²SCAN's bands with spin–orbit coupling and without rVV10", "program": "The DFT code and BoltzTraP2 26.3.1", "known_error": "In our only tests with gaps over 1 eV in r²SCAN, on three oxides and TiCoSb, whose gaps reach 2.2 eV, it fell short of all 14 measured coefficients, typically by a third."}, "notes": ["BoltzTraP2 interpolated the bands from 405 k-points that symmetry leaves distinct, and misses further points near the edges by about 1 meV.", "Each mass is that of one parabolic band with as many holes and the same conductivity or Seebeck coefficient.", "The values without an axis are for grains of all orientations side by side.", "While one sign of carrier conducts, the coefficient depends on how the relaxation time changes with energy, and not on its length. The second set of values has scattering in proportion to the density of states, which in doped crystals missed measurements by more, nearly always falling short, and sometimes had the wrong sign.", "Doping only moves the Fermi level in the static crystal's bands, which is crude at 10²¹ per cm³. Phonon drag and polarons are left out, and whether the crystal can be so doped or so heated isn't calculated.", "The remaining notes are on the crystal's structure and ground state.", "The gap in r²SCAN+rVV10 is typically 20 to 30% too narrow, by our tests."], "caution": "Some of these results are doubtful; see the notes after them.", "values": {"net_doping_per_cm3": [1e+18, 1e+19, 1e+20, 1e+21], "seebeck_coefficient_microvolt_per_K": {"300 K": [674, 476, 279, 105], "600 K": [774, 576, 379, 198], "900 K": [843, 645, 448, 259]}, "seebeck_coefficient_with_scattering_by_density_of_states_microvolt_per_K": {"300 K": [651, 453, 255, 64], "600 K": [716, 518, 320, 130], "900 K": [769, 573, 375, 185]}, "seebeck_coefficient_by_axis_microvolt_per_K": {"a": {"300 K": [732, 534, 338, 165], "600 K": [846, 648, 450, 256], "900 K": [892, 694, 496, 298]}, "c": {"300 K": [660, 462, 264, 78], "600 K": [735, 537, 340, 154], "900 K": [800, 602, 404, 217]}}, "conductivity_over_relaxation_time_1e18_per_ohm_m_s": {"300 K": [0.023, 0.23, 2.3, 20], "600 K": [0.02, 0.2, 2.0, 19], "900 K": [0.018, 0.18, 1.8, 17]}, "conductivity_over_relaxation_time_by_axis_1e18_per_ohm_m_s": {"a": {"300 K": [0.0069, 0.07, 0.71, 9.2], "600 K": [0.01, 0.11, 1.1, 12], "900 K": [0.013, 0.13, 1.3, 13]}, "c": {"300 K": [0.056, 0.56, 5.5, 42], "600 K": [0.039, 0.39, 3.8, 32], "900 K": [0.029, 0.29, 2.8, 25]}}, "undoped_seebeck_coefficient_microvolt_per_K": {"900 K": -506}, "undoped_seebeck_coefficient_with_scattering_by_density_of_states_microvolt_per_K": {"900 K": -894}, "undoped_seebeck_coefficient_by_axis_microvolt_per_K": {"a": {"900 K": -747}, "c": {"900 K": 343}}, "undoped_conductivity_over_relaxation_time_1e18_per_ohm_m_s": {"900 K": 0.00064}, "undoped_conductivity_over_relaxation_time_by_axis_1e18_per_ohm_m_s": {"a": {"900 K": 0.00074}, "c": {"900 K": 0.00042}}, "undoped_carriers_of_each_sign_per_cm3": {"900 K": 9200000000000000.0}, "fermi_level_below_the_valence_band_top_eV": {"300 K": [-0.15, -0.09, -0.03, 0.06], "600 K": [-0.35, -0.23, -0.11, 0.03], "900 K": [-0.57, -0.4, -0.22, -0.02]}, "conductivity_mass_in_electron_masses": {"300 K": [1.2, 1.2, 1.2, 1.4], "600 K": [1.4, 1.4, 1.4, 1.5], "900 K": [1.6, 1.6, 1.6, 1.6]}, "seebeck_mass_in_electron_masses": {"300 K": [4.1, 4.1, 4.0, 3.8], "600 K": [4.4, 4.4, 4.4, 4.7], "900 K": [5.0, 5.0, 5.0, 5.2]}, "highest_power_factor_over_relaxation_time_1e10_W_per_m_K2_s": {"300 K": 24, "600 K": 74, "900 K": 120}, "doping_at_that_power_factor_per_cm3": {"300 K": 4e+20, "600 K": 1e+21, "900 K": 1e+21}, "seebeck_coefficient_at_that_power_factor_microvolt_per_K": {"300 K": 166, "600 K": 198, "900 K": 259}, "gap_of_these_bands_eV": 1.75}, "structure": {"cell": {"a": 3.661, "c": 5.965}, "sites": [["Sn", "1a", 0, 0, 0], ["S", "2d", "1/3", "2/3", 0.2455]], "relaxed_in": "r²SCAN+rVV10", "starting_structure": "a calculated one from the Materials Project"}, "ground_state": {"method": "r²SCAN+rVV10", "program": "dft", "energy_above_hull_meV_per_atom": 0, "magnetic_order": "none"}, "notes_on_the_results": {"notes": ["The bands have a gap of 1.75 eV, against a gap of 1.75 eV without spin–orbit coupling.", "Within 0.3 eV of their top, the valence bands have maxima at Γ (one valley), at a point near k = (0.17, 0, 0.08) (6 valleys, 0.12 eV lower) and at A (one valley, 0.26 eV lower). Here k is in the reciprocal axes of the conventional cell. Valleys with a barrier of under 15 meV between them count as one.", "The undoped values hang on the gap, and the coefficient above all on the assumption that electrons and holes have the same relaxation time. At 900 K they hold only for a perfect crystal, since a real one's defects can outnumber so few carriers. At 900 K the coefficient can be tens of μV/K off, since the sums count no state over 18 kT from the Fermi level. At 300 and 600 K the gap is too wide for the sums to give them.", "The highest power factor is sought among the dopings of 10¹⁷ to 10²¹ per cm³ that give the coefficient the carriers' own sign, and leave the Fermi level within 0.5 eV of the gap. At 600 and 900 K it is still rising at one of those limits."]}, "run_times": {"this_property": ["r²SCAN single point, 2 runs (3 atoms): 2 s (196 k-points) and 5 s (700 k-points) on 4 vCPUs (AMD EPYC).", "r²SCAN single point with band energies, 3 runs (3 atoms, 196 k-points): from 2 s (bands at 15 k-points) to 4 s (bands at 32 k-points) on 4 vCPUs, summing to 10 s.", "r²SCAN+SOC single point with band energies, 2 runs (3 atoms, 196 k-points): 10 s (bands at 80 k-points) and 19 s (bands at 153 k-points) on 4 vCPUs (AMD EPYC).", "r²SCAN+SOC single point with band energies (3 atoms, 196 k-points, bands at 212 k-points): 13 s on 16 vCPUs (AMD EPYC).", "BoltzTraP2, band interpolation and Boltzmann transport (3 atoms, 6 bands, 405 irreducible k-points): 16 s on 4 vCPUs (AMD EPYC).", "BoltzTraP2, band interpolation and search for valleys (3 atoms, 6 bands, 405 irreducible k-points): 11 s on 4 vCPUs (AMD EPYC).", "Together these used 8.3 vCPU-minutes."]}}